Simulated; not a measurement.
{"material": "amorphous SiO₂/largely crystalline HfO₂ with an oxide layer of 75% Nd and 25% Dy", "family": "dipole layers between amorphous silica and largely crystalline hafnia", "design": {"dopant": "Dy", "codopant": "Nd", "share": 75}, "added_cations_1e14_per_cm2": {"Dy": 1.81, "Nd": 5.44}, "method": "Learned potentials made this structure. NEP89 quenched the two films, and PET-MAD relaxed them, and then, with every mass set to 25 u, melted the middle of the stack at 5000 K, held it at 3200 K for 4.5 ps, cooled it to 1400 K in 9 ps and then to 100 K, and relaxed it. r²SCAN in our DFT code at 500 eV (PAW, Γ point, dipole correction) then relaxed it for up to 12 steps, towards 0.12 eV/Å. Atoms tagged 0 stayed where the potentials put them, and those tagged 2 moved as one body. The undoped stacks' and crystalline oxides' values were calculated beforehand in our DFT code, with the same PAW files. A threshold shift is the vacuum step of a blank, which is the same stack with a layer of HfO₂, less this stack's. The learned potential is poor for open 4f shells, so it melted Y in place of Dy, and only the DFT relaxation tells the two apart. There Dy is trivalent, with its 4f electrons held in the core, so their levels are left out of the gap. The learned potential is poor for open 4f shells, so it melted La in place of Nd, and only the DFT relaxation tells the two apart. There Nd is trivalent, with its 4f electrons held in the core, so their levels are left out of the gap.", "check_against_measurements": "This method missed its check: for six elements, differences between mean shifts were 0.32 V off, where 0.25 was allowed and predicting no change gives 0.44. That supports a large change's direction, and not its size. The other quantities are unchecked. Measured with Dy alone, in other stacks: about −0.25 V from a 1 nm cap, of which an unknown share reached the interface (Van Elshocht et al., Journal of Vacuum Science and Technology B 27, 209, 2009). No measured shift was compared for Nd.", "limits": "There is no silicon channel, gate metal or fixed charge, and the layer was put at the interface by hand. The potentials have no explicit long-range electrostatics. PET-MAD's energies favour large dipoles more than r²SCAN's do, so it probably exaggerates differences between layers. The slab's free faces can set its gap. The melt's height is fixed by an assumed volume for each oxide, which the added thickness mostly repeats.", "note": "This is one small glass. Its step scatters from glass to glass by 0.6 to 1.2 V, depending on the layer, so only the mean of many is a prediction. A state's shares are as our DFT code divides it among the atoms, and another division would give other shares.", "caution": "Some of these results are doubtful; see the notes after them.", "zero_of_the_shifts": "The blank only adds HfO₂ to HfO₂, which should shift nothing, yet its vacuum step lies 0.26 ± 0.05 V from that of the stack with no layer, for an unknown cause. So the zero of these shifts is unsure by about that much, and those from the blank were mostly more negative than the measured ones.", "threshold_shift_of_all_cells_V": {"mean": -0.584, "standard_error": 0.072, "cells": 128, "mean_from_the_stack_with_no_layer": -0.319}, "r2SCAN": {"vacuum_step_hafnia_less_silica_eV": -1.823, "slab_gap_eV": 3.896, "highest_filled_state_shares": {"O": 0.93, "Si": 0.01, "Hf": 0.03, "Nd": 0.02, "Dy": 0.0}, "lowest_empty_state_shares": {"O": 0.4, "Si": 0.0, "Hf": 0.59, "Nd": 0.0, "Dy": 0.0}, "threshold_shift_V": 0.872, "largest_force_left_eV_per_angstrom": 0.087, "dopants": {"Dy": {"effective_coordination_number": 4.94, "oxygen_bond_angstrom": 2.257, "share_of_its_oxygens_on_Si": 0.3, "share_of_its_oxygens_on_Hf": 0.7}, "Nd": {"effective_coordination_number": 5.58, "oxygen_bond_angstrom": 2.369, "share_of_its_oxygens_on_Si": 0.44, "share_of_its_oxygens_on_Hf": 0.56}}, "Si_O_Si_bridges": 40, "oxygens_on_one_Si": 16, "O_O_bonds": 0}, "structure_from_the_learned_potentials": {"cell_angstrom": [10.5, 10.5, 29.0], "elements": "O O O O Si O O Si O O O Si O O Si O O Si O O O O O O O O O O Si O Si O Si O O Si O Si O O O O Si O Si O O Si O O Si Si Si O O Si O O O O O Si Si O Si Si O Si Si Si O O O O O O O O O O Hf Hf Hf Hf Hf O Hf O O Hf Hf O O O O O O O O Hf O O O Hf Hf O Hf O O Hf Hf O Hf O O Hf O O O O O O Hf O O Hf Hf Hf O O Hf Hf Hf O Hf O O O O O O O O O Nd O O O Nd O O Nd O O Nd O Nd Nd O Dy Dy O O O", "tags": "01000010101100001000110010110110011101110110101010101000111111100011011021212121222121112212122222112212122111122221211112211211211122221111122111111111111111111111", "positions_angstrom": [[1.927, 1.31, 7.556], [6.546, 1.907, 14.06], [3.949, 4.829, 5.785], [0.362, 1.265, 5.435], [1.901, 1.433, 5.923], [4.692, 8.739, 5.301], [4.127, 3.432, 14.426], [2.369, 4.428, 5.915], [1.408, 1.196, 11.958], [0.579, 6.617, 7.359], [0.935, 6.576, 11.748], [6.246, 0.774, 12.922], [9.398, 4.539, 7.136], [5.057, 4.369, 7.986], [8.849, 8.543, 5.981], [2.846, 0.21, 5.409], [1.881, 9.088, 11.908], [0.757, 1.27, 8.673], [10.086, 7.746, 5.26], [2.122, 8.178, 5.78], [9.966, 10.015, 11.956], [8.936, 5.706, 11.35], [7.41, 8.107, 5.348], [7.438, 3.297, 8.361], [7.575, 0.644, 11.974], [5.612, 6.641, 6.595], [6.447, 6.27, 12.236], [1.219, 7.868, 14.179], [5.364, 5.053, 6.555], [2.216, 3.698, 11.706], [4.717, 1.332, 10.311], [6.166, 9.104, 7.419], [8.04, 3.655, 6.884], [3.162, 1.656, 10.138], [0.176, 5.188, 9.484], [8.65, 8.192, 9.175], [9.86, 1.13, 7.868], [0.919, 10.267, 11.3], [5.518, 2.651, 9.966], [0.805, 2.512, 9.704], [2.357, 2.89, 5.362], [8.305, 9.606, 9.92], [7.395, 6.047, 10.935], [6.804, 4.389, 6.074], [1.927, 2.39, 10.902], [1.598, 4.3, 7.371], [5.188, 0.125, 9.365], [5.981, 8.136, 6.111], [7.804, 8.597, 12.431], [1.528, 5.65, 5.16], [8.403, 9.797, 11.556], [9.491, 1.085, 6.281], [6.12, 3.826, 9.101], [8.904, 10.156, 5.829], [3.611, 9.394, 7.607], [0.962, 7.053, 5.842], [5.77, 9.887, 13.608], [10.019, 7.674, 9.887], [7.49, 7.183, 9.742], [0.899, 10.448, 9.682], [6.598, 4.865, 10.201], [0.742, 1.976, 16.801], [8.312, 6.01, 16.453], [8.875, 8.168, 7.555], [4.966, 9.235, 8.498], [0.256, 5.11, 7.874], [4.99, 1.062, 11.899], [10.305, 6.264, 10.647], [3.306, 9.262, 6.007], [1.835, 7.58, 12.67], [4.802, 8.116, 9.623], [8.444, 2.309, 6.061], [2.571, 6.63, 23.778], [2.526, 0.268, 20.087], [2.567, 1.38, 23.781], [2.281, 5.116, 16.347], [6.068, 9.07, 23.836], [3.35, 7.078, 12.776], [4.316, 1.42, 21.826], [9.273, 7.316, 16.287], [9.569, 5.258, 22.306], [4.319, 2.673, 23.41], [0.82, 7.922, 23.408], [9.584, 4.307, 18.514], [7.818, 7.923, 23.408], [7.893, 3.187, 18.267], [0.79, 6.933, 19.807], [9.641, 0.326, 20.139], [7.818, 1.422, 21.826], [0.819, 2.672, 23.409], [0.888, 1.626, 19.786], [2.569, 9.07, 23.84], [1.048, 0.673, 17.838], [0.82, 4.144, 22.02], [0.815, 1.421, 21.824], [2.569, 3.821, 23.838], [9.568, 6.627, 23.778], [7.816, 6.672, 21.823], [6.246, 3.444, 16.341], [2.736, 9.538, 17.984], [6.067, 6.629, 23.778], [9.569, 3.818, 23.831], [4.42, 8.42, 18.054], [2.571, 0.008, 22.311], [0.717, 6.36, 15.968], [6.068, 1.38, 23.781], [6.069, 5.259, 22.307], [9.722, 2.82, 19.905], [9.472, 5.486, 20.157], [7.672, 7.034, 19.693], [4.208, 1.759, 19.725], [7.818, 9.395, 22.02], [6.069, 0.009, 22.31], [9.569, 9.067, 23.832], [6.069, 3.82, 23.835], [7.878, 1.739, 19.778], [4.317, 6.67, 21.821], [9.591, 7.966, 19.679], [2.975, 10.074, 16.024], [2.504, 2.892, 19.879], [6.144, 5.558, 20.088], [4.318, 4.143, 22.021], [4.318, 7.921, 23.408], [6.004, 8.138, 20.016], [7.762, 0.562, 18.198], [7.819, 2.673, 23.409], [6.042, 9.702, 18.389], [5.978, 4.185, 18.282], [4.319, 9.393, 22.022], [4.41, 5.623, 18.198], [2.649, 4.506, 18.272], [4.322, 7.021, 19.656], [9.57, 0.008, 22.308], [0.823, 9.395, 22.022], [2.569, 5.258, 22.308], [7.818, 4.145, 22.019], [6.07, 0.326, 20.154], [7.122, 6.153, 15.389], [5.971, 2.827, 19.788], [0.694, 5.764, 18.198], [2.394, 8.086, 19.51], [9.569, 1.376, 23.781], [0.818, 6.669, 21.824], [2.576, 5.587, 20.104], [7.499, 8.694, 14.881], [1.746, 1.915, 15.556], [9.45, 4.842, 16.448], [4.28, 0.503, 18.153], [1.924, 3.87, 13.962], [9.29, 9.953, 15.488], [0.904, 3.172, 17.927], [4.33, 1.469, 15.848], [1.154, 8.465, 16.984], [7.735, 5.729, 18.009], [9.54, 9.473, 17.914], [9.737, 1.982, 16.358], [5.129, 8.189, 11.827], [6.01, 4.377, 14.114], [0.437, 5.409, 14.348], [1.033, 9.78, 15.108], [7.661, 1.689, 16.239], [7.499, 8.355, 18.021], [6.23, 10.403, 16.341], [4.144, 3.097, 17.963]]}, "structure_after_r2SCAN": {"cell_angstrom": [10.5, 10.5, 29.0], "elements": "O O O O Si O O Si O O O Si O O Si O O Si O O O O O O O O O O Si O Si O Si O O Si O Si O O O O Si O Si O O Si O O Si Si Si O O Si O O O O O Si Si O Si Si O Si Si Si O O O O O O O O O O Hf Hf Hf Hf Hf O Hf O O Hf Hf O O O O O O O O Hf O O O Hf Hf O Hf O O Hf Hf O Hf O O Hf O O O O O O Hf O O Hf Hf Hf O O Hf Hf Hf O Hf O O O O O O O O O Nd O O O Nd O O Nd O O Nd O Nd Nd O Dy Dy O O O", "tags": "01000010101100001000110010110110011101110110101010101000111111100011011021212121222121112212122222112212122111122221211112211211211122221111122111111111111111111111", "positions_angstrom": [[1.927, 1.31, 7.556], [6.404, 2.009, 13.779], [3.949, 4.829, 5.785], [0.362, 1.265, 5.435], [1.901, 1.433, 5.923], [4.692, 8.739, 5.301], [4.135, 3.697, 14.096], [2.369, 4.428, 5.915], [1.462, 1.27, 11.892], [0.579, 6.617, 7.359], [0.99, 6.636, 11.632], [6.162, 0.808, 12.706], [9.398, 4.539, 7.136], [5.057, 4.369, 7.986], [8.849, 8.543, 5.981], [2.846, 0.21, 5.409], [1.896, 9.172, 11.836], [0.757, 1.27, 8.673], [10.086, 7.746, 5.26], [2.122, 8.178, 5.78], [9.976, 10.14, 11.954], [8.926, 5.8, 11.333], [7.41, 8.107, 5.348], [7.438, 3.297, 8.361], [7.526, 0.709, 11.818], [5.612, 6.641, 6.595], [6.404, 6.362, 12.131], [1.127, 8.041, 14.016], [5.364, 5.053, 6.555], [2.241, 3.809, 11.509], [4.666, 1.368, 10.169], [6.166, 9.104, 7.419], [8.04, 3.655, 6.884], [3.123, 1.722, 9.971], [0.148, 5.195, 9.477], [8.667, 8.241, 9.153], [9.86, 1.13, 7.868], [0.929, 10.35, 11.256], [5.508, 2.696, 9.982], [0.741, 2.527, 9.677], [2.357, 2.89, 5.362], [8.36, 9.67, 9.87], [7.397, 6.126, 10.867], [6.804, 4.389, 6.074], [1.934, 2.46, 10.799], [1.598, 4.3, 7.371], [5.191, 0.196, 9.226], [5.981, 8.136, 6.111], [7.824, 8.676, 12.375], [1.528, 5.65, 5.16], [8.413, 9.871, 11.5], [9.491, 1.085, 6.281], [6.131, 3.847, 9.098], [8.904, 10.156, 5.829], [3.611, 9.394, 7.607], [0.962, 7.053, 5.842], [5.72, 9.921, 13.404], [10.031, 7.719, 9.857], [7.488, 7.239, 9.677], [0.9, 10.447, 9.648], [6.654, 4.881, 10.185], [0.676, 2.303, 16.312], [8.216, 6.232, 16.046], [8.875, 8.168, 7.555], [4.966, 9.235, 8.498], [0.256, 5.11, 7.874], [4.863, 1.009, 11.741], [10.302, 6.308, 10.603], [3.306, 9.262, 6.007], [1.819, 7.67, 12.564], [4.808, 8.171, 9.661], [8.444, 2.309, 6.061], [2.479, 6.921, 23.298], [2.418, 0.557, 19.593], [2.475, 1.672, 23.301], [2.224, 5.396, 15.916], [5.977, 9.361, 23.357], [3.308, 7.134, 12.769], [4.224, 1.711, 21.347], [9.178, 7.538, 15.887], [9.478, 5.55, 21.827], [4.227, 2.964, 22.931], [0.728, 8.213, 22.928], [9.504, 4.585, 18.098], [7.726, 8.214, 22.928], [7.848, 3.438, 17.828], [0.718, 7.231, 19.329], [9.567, 0.599, 19.664], [7.726, 1.714, 21.346], [0.727, 2.963, 22.929], [0.785, 1.924, 19.3], [2.478, 9.362, 23.36], [0.854, 0.975, 17.34], [0.729, 4.435, 21.54], [0.723, 1.712, 21.345], [2.478, 4.113, 23.358], [9.476, 6.918, 23.299], [7.724, 6.963, 21.344], [6.248, 3.622, 15.934], [2.635, 9.829, 17.551], [5.975, 6.92, 23.298], [9.477, 4.109, 23.352], [4.317, 8.705, 17.603], [2.48, 0.3, 21.832], [0.6, 6.582, 15.553], [5.977, 1.671, 23.301], [5.977, 5.55, 21.828], [9.638, 3.109, 19.5], [9.384, 5.775, 19.712], [7.58, 7.314, 19.234], [4.121, 2.05, 19.251], [7.727, 9.687, 21.541], [5.977, 0.3, 21.831], [9.478, 9.358, 23.352], [5.978, 4.112, 23.355], [7.793, 2.022, 19.314], [4.225, 6.961, 21.342], [9.491, 8.229, 19.249], [2.816, 10.368, 15.601], [2.415, 3.176, 19.399], [6.054, 5.84, 19.635], [4.227, 4.434, 21.541], [4.227, 8.212, 22.929], [5.92, 8.422, 19.553], [7.716, 0.824, 17.758], [7.728, 2.964, 22.929], [5.944, 9.982, 17.933], [5.909, 4.442, 17.808], [4.227, 9.685, 21.542], [4.339, 5.891, 17.742], [2.58, 4.784, 17.812], [4.238, 7.301, 19.186], [9.479, 0.3, 21.829], [0.731, 9.686, 21.542], [2.478, 5.549, 21.828], [7.727, 4.436, 21.54], [5.981, 0.619, 19.688], [6.987, 6.382, 15.032], [5.887, 3.11, 19.319], [0.613, 6.02, 17.758], [2.336, 8.366, 19.095], [9.478, 1.668, 23.301], [0.726, 6.961, 21.344], [2.488, 5.869, 19.637], [7.372, 8.882, 14.747], [1.849, 2.32, 15.222], [9.318, 5.05, 16.046], [4.195, 0.79, 17.7], [1.977, 4.165, 13.7], [9.104, 10.26, 15.24], [0.771, 3.452, 17.49], [4.277, 1.757, 15.46], [0.993, 8.808, 16.682], [7.638, 5.982, 17.596], [9.451, 9.746, 17.56], [9.768, 2.322, 15.624], [5.08, 8.214, 11.837], [6.073, 4.499, 13.775], [0.311, 5.58, 14.002], [0.85, 10.051, 14.752], [7.693, 1.851, 15.791], [7.396, 8.622, 17.519], [6.126, 10.652, 15.957], [4.068, 3.37, 17.482]]}, "notes_on_the_results": {"known_limit": "Where our DFT code holds a lanthanide's 4f shell in the core, it uses pslibrary's PAW files with an added f projector. That projector was set by agreement with VASP, so a repeat in VASP isn't wholly independent. "}, "run_times": ["melt and quench of 2 cells with the learned potential PET-MAD, 64 runs (164 atoms): 2,217 to 6,336 s each on 4 vCPUs (AMD EPYC, Intel Xeon).", "r²SCAN relaxation in our DFT code, 128 runs (164 atoms): 153 to 1,060 s each on 16 vCPUs (AMD EPYC, Intel Xeon).", "HSE06 single point in our DFT code, 4 runs (164 atoms): 430 to 1,171 s each on 16 vCPUs (AMD EPYC, Intel Xeon)."]}